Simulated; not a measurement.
{"formula": "Ba2Ta5O9", "space_group": "P4/mmm", "property": "optical response and colour of a metal", "method": {"name": "r²SCAN", "program": "dft", "known_error": "In our tests on 21 metals, its reflectance near 633 nm missed the measured one by 4 percentage points in the median, but by 19 to 28 in copper, TiN and AuAl₂, and in an earlier test by 38 in VN."}, "notes": ["The spectrum is that of independent particles, without local fields or spin–orbit coupling. The free electrons' damping isn't calculated, but taken as 0.1 eV. The transitions between bands are smeared by 0.1 eV, and their lifetimes, which would smooth peaks and dips, are left out.", "A reflectance is a flat surface's at normal incidence, and the colour is that of its mirror reflection in daylight. They and ε are means over polarisations. The film is free-standing and has that mean ε, and the sunlight is AM1.5G. The sphere is far smaller than the wavelength, and a value for a range is a mean over photon energy. The dip is the lowest clear local minimum from 390 to 750 nm, and its place is only rough.", "The lowest plasmon is taken as the first energy at which ε₁ rises through zero with an ε₂ under 2, or under 5 if that zero is sharp. The strongest peak of energy loss can lie far higher."], "structure": {"cell": {"a": 4.171, "c": 12.205}, "sites": [["Ba", "2g", 0, 0, 0.169], ["Ta", "1c", 0.5, 0.5, 0], ["Ta", "2e", 0, 0.5, 0.5], ["Ta", "2h", 0.5, 0.5, 0.3385], ["O", "1b", 0, 0, 0.5], ["O", "2f", 0, 0.5, 0], ["O", "2h", 0.5, 0.5, 0.1612], ["O", "4i", 0, 0.5, 0.3259]], "relaxed_in": "r²SCAN", "starting_structure": "a calculated one from the Open Quantum Materials Database"}, "values": {"unscreened_plasma_energy_of_free_electrons_eV": 3.19, "least_unscreened_plasma_energy_over_polarisations_eV": 1.06, "polarisation_of_plasmon_and_onset": "across c", "lowest_plasmon_eV": 1.0, "interband_onset_eV": 0.89, "width_of_clear_window_above_plasmon_eV": 0.0, "reflectance_percent": {"450 nm": 25, "550 nm": 28, "633 nm": 33, "650 nm": 34}, "permittivity_at_633_nm": {"ε1": 1.6, "ε2": 6.6}, "dip_in_reflectance": {"wavelength_nm": 390, "reflectance_percent": 22}, "interband_ε2": {"0.5 eV": 0.73, "0.75 eV": 4.9, "1 eV": 11, "1.25 eV": 9.8, "1.5 eV": 8.1, "2 eV": 5.9, "3 eV": 5.0, "5 eV": 2.8}, "colour_CIELAB": {"L*": 61, "a*": -2, "b*": 4, "C*": 4}, "sunlight_absorbed_by_an_opaque_piece_percent": 63, "daylight_through_a_10_nm_film_percent": 55, "width_of_hyperbolic_range_eV": 0.55, "absorption_of_a_small_sphere_in_water_um2_per_um3": {"400 to 700 nm": 20, "700 to 1350 nm": 11}, "mean_interband_ε2_from_800_to_2500_nm": 7.3}, "ground_state": {"method": "r²SCAN", "program": "dft", "energy_above_hull_meV_per_atom": 15, "magnetic_order": "none"}, "notes_on_the_results": {"notes": ["The free electrons' plasma energy is 3.19 eV (3.8 across c and 1.1 along c). The plasmon is given for light polarised across c, where the crystal conducts best. With the transitions between bands, the lowest plasmon lies at 1.00 eV, where that polarisation's ε₁ rises through zero and ε₂, with the free electrons' part, is 3.4. With such a loss a zero counts only if its width is under a fifth of its energy, and this one's width is 0.18 eV, which depends on the assumed damping. By axis, the lowest plasmons are: 1.00 eV across c and none under 8 eV (a zero at 0.22 eV is too damped) along c.", "Up to 8 eV, the mean ε₂ of the transitions between bands has local peaks of 10 at 1.1 eV, 7.3 at 2.4 eV and 5.9 at 6.7 eV. For light polarised across c, the ε₂ of the transitions between bands first reaches 1 at 0.89 eV. It is over 1 at the plasmon, so no clear window, in which it would stay under 1, opens there.", "At 633 nm, by axis, ε is −0.17 + 8.7i across c and 5.2 + 2.4i along c. Depending on the polarisation, it reflects 40% across c and 18% along c, a contrast of 22 points.", "Between 0.5 and 5 eV, a small sphere of it in water absorbs with its most prominent peak at 3.44 eV, where its cross-section for each volume is 34 μm² per μm³ and ε is 1.7 + 5.1i for the polarisation that absorbs most. The sphere's plasmon needs ε₁ near −3.5 and a small ε₂.", "From 0.3 eV, the lowest energy that is looked at, to 0.85 eV the crystal is hyperbolic: ε₁ is negative for one polarisation and positive for another, and in both larger in size than ε₂. The loss matters least at 0.61 eV, where ε is −27 + 6.4i across c and 23 + 4.0i along c. Its upper end is set by the positive ε₁, and just beyond it ε is 22 + 23i along c."]}, "run_times": {"this_property": ["r²SCAN single point with independent-particle optics (16 atoms, 288 k-points, 102 empty bands): 42 min on 4 vCPUs (AMD EPYC)."]}}